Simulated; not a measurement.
{"formula": "GaBO3", "space_group": "R-3c", "property": "an insulator's quasiparticle gap, with spin–orbit coupling", "method": {"name": "G₀W₀ with spin–orbit coupling, starting from the crystal as relaxed in r²SCAN", "program": "dft", "run_in": "G₀W₀ with spin–orbit coupling", "as_run": ["G₀W₀ from r²SCAN, by the DFT code, on the structure that r²SCAN relaxed in the DFT code, with the screening's full dependence on frequency and without phonons. Each band edge is then moved as spin–orbit coupling moves it in r²SCAN."], "by_quantity": ["band gap, least direct gap: G₀W₀ from r²SCAN, plus r²SCAN's shift by spin–orbit coupling"], "in_general": "One step of many-body perturbation theory corrects the band edges, usually r²SCAN's. With elements beyond Ni, each then moves as spin–orbit coupling moves it in r²SCAN. Excitons and phonons are left out. On 23 heavy-atom crystals it missed measured gaps by 0.2 eV on average and 0.9 at worst, mostly too wide. Beyond those, CsF's was 0.8 too narrow. Copper's filled d levels make gaps about 1 eV too narrow, probably partly because our basis is incomplete. The DFT code calculates the quasiparticle levels, and r²SCAN's with and without the coupling. Our own scripts extrapolate the first in plane waves and k-points, interpolate them onto the crystal's denser bands, and add the coupling's effect.", "caveats": ["No parameter was fitted to measurement, but r²SCAN is G₀W₀'s usual start here because it came nearest to measured gaps in tests, which may have included this crystal."]}, "notes": ["G₀W₀ from r²SCAN, by the DFT code, on the structure that r²SCAN relaxed in the DFT code, with the screening's full dependence on frequency and without phonons. Each band edge is then moved as spin–orbit coupling moves it in r²SCAN."], "values": {"band_gap_by_G₀W₀_plus_r²SCAN's_shift_by_spin–orbit_coupling_in_eV": 7.27, "least_direct_gap_by_G₀W₀_plus_r²SCAN's_shift_by_spin–orbit_coupling_in_eV": 7.27, "excess_of_the_least_direct_gap_over_the_band_gap_by_G₀W₀_plus_r²SCAN's_shift_by_spin–orbit_coupling_in_eV": 0}, "structure": {"cell": {"a": 4.572, "c": 14.198}, "sites": [["Ga", "6b", 0, 0, 0], ["B", "6a", 0, 0, 0.25], ["O", "18e", 0.301, 0, 0.25]], "relaxed_in": "r²SCAN", "starting_structure": "a measured one from the Crystallography Open Database"}, "notes_on_the_results": {"notes": ["Band gap in G₀W₀, with spin–orbit coupling: 7.27 eV, direct, at Γ. Other k-points, in another valley or along a flat band, lie so near an edge in energy that whether the gap is direct is too close to tell. Without the coupling the band gap is 7.27 eV. The steps and the error that follow are of that gap.", "In r²SCAN, G₀W₀'s two edge states lie 5.03 eV apart. With bare exact exchange in place of r²SCAN's exchange and correlation they would lie 15.5 eV apart, so screening takes back 8.2 eV. The quasiparticles' weights Z are 0.80 at the top and 0.85 at the bottom.", "Convergence: 64 k-points, with the screening and the empty bands cut off at 100 eV, give an unconverged 6.92 eV. Extrapolating the mesh, from 32 and 64 points, changes that by −0.01 eV. Extrapolating the basis, by runs with harder PAW files and cutoffs of up to 400 eV on a coarser mesh, and by a remainder that is fitted to higher cutoffs in small cells, changes it by +0.36 eV. The numerical error is about ±0.06 eV, mostly from the basis."], "on_the_method": {"caveats": ["The numerical error is about ±0.06 eV, mostly from the basis."], "uncertainty_of_the_calculation": {"band gap": "0.06 eV"}}}, "run_times": {"this_calculation": ["G₀W₀@r²SCAN quasiparticle energies with their ground state, 5 runs (10 atoms): from 11 s (2×2×2 k-mesh, 229 bands, 100 eV screening cutoff) to 29 s (2×2×2 k-mesh, 858 bands, 260 eV screening cutoff) on 4 vCPUs (Intel Xeon), summing to 95 s.", "G₀W₀@r²SCAN quasiparticle energies with their ground state (10 atoms, 2×2×2 k-mesh, 1,599 bands, 400 eV screening cutoff): 32 s on 16 vCPUs (Intel Xeon).", "r²SCAN single point with band energies (10 atoms, 100 k-points, bands at 9 k-points): 5 s on 4 vCPUs (Intel Xeon).", "r²SCAN+SOC single point with band energies (10 atoms, 100 k-points, with a search for the band edges over many further k-points): 8 s on 16 vCPUs (Intel Xeon).", "Together these used 17 vCPU-minutes."]}}